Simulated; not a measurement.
{"formula": "HfO2", "space_group": "Pca2_1", "property": "point defect", "of": {"defect": "Si on O's site", "site": ["O", "4a", 0.133, 0.43, 0.3602]}, "method": {"name": "DD-RSH-CAM supercell at one k-point, with the atoms relaxed from where r²SCAN left them after a search in PBEsol, and corrected for its size, with r²SCAN's changes of energy in a larger supercell of 192 atoms", "program": "VASP 6.6.1, with our DFT code for the band gap and the permittivities, and pydefect 0.10.1 for the correction", "known_error": "This sort of defect wasn't checked systematically, but donors' levels deeper than 0.1 eV were 0.4 eV from measured ones on average, and anion vacancies' 0.2 eV; those tests had no larger supercell and no relaxation in the hybrid. This method failed a later check on impurities of many sorts, though it would have passed without the cases in Ge. It missed 6 of 24 measured levels, and we allowed at most a fifth. With each missed one put at a band edge, it was off by 19% of the gap on average, and a guess of mid-gap by 28%. That leaves out 82 more, which it hadn't settled or hadn't been run for. Of the 17 in hosts other than Ge it missed 3, and was off by 14%, against that guess's 25%."}, "notes": ["The remaining notes are on the crystal's structure and ground state.", "The gap in r²SCAN is typically 20 to 30% too narrow, by our tests."], "caution": "Some of these results are doubtful; see the notes after them.", "structure": {"cell": {"a": 5.247, "b": 5.031, "c": 5.06}, "sites": [["Hf", "4a", 0.0325, 0.233, 0], ["O", "4a", 0.133, 0.43, 0.3602], ["O", "4a", 0.2321, 0.9611, 0.7499]], "relaxed_in": "r²SCAN", "starting_structure": "a calculated one from the Materials Project"}, "values": {"host_band_gap_eV": 7.19, "stable_charges": [4, 2, 0, -2], "further_charges_may_be_stable": true, "transition_levels": [{"charges": "+4/+2", "above_valence_band_eV": 4.2, "below_conduction_band_eV": 2.98}, {"charges": "+2/0", "above_valence_band_eV": 4.7, "below_conduction_band_eV": 2.49}, {"charges": "0/-2", "above_valence_band_eV": 5.35, "below_conduction_band_eV": 1.84}]}, "ground_state": {"method": "r²SCAN", "program": "our DFT code", "energy_above_hull_meV_per_atom": 20, "magnetic_order": "none"}, "notes_on_the_results": {"notes": ["Charges from +4 to −2 were calculated, in a supercell of 96 atoms whose images lie 10.5 Å apart. There, at one mean-value k-point, away from Γ, VASP relaxed 99 defect structures with PBEsol, and then, with r²SCAN, the best at each charge that the defect held. A relaxation stops, often at its first step in the second functional, once it is predicted to gain under 4 meV more in the first or 8 meV in the second, and that gain is counted. One that runs out of steps may have up to 50 meV left. The size correction (after Kumagai and Oba) uses a static permittivity of 19 to 24 by axis. Each of two sites of O had its own search through the charges. The numbers here are for the site O1, on which the defect costs least in r²SCAN, to within 0.05 eV, at a charge of 0.", "VASP then relaxed the perfect cell and seven of the defect's structures in DD-RSH-CAM, on the same lattice. The perfect cell's atoms moved by up to 0.05 Å, which gained 0.15 eV, and the defect's structures were given the same moves beforehand. The valence-band top is the perfect cell's highest level, moved by r²SCAN's step from its k-point to the true top. The gap of 7.19 eV is DD-RSH-CAM's by our DFT code on r²SCAN's structure, plus the 0.07 eV by which relaxing widened it at the cell's k-point. These values leave out spin–orbit coupling, which narrows the ground state's gap by 0.05 eV. DD-RSH-CAM's share of exact exchange falls from 100% at short range to 21% at long range, which is the inverse of the crystal's electronic permittivity, and is half way between at 0.3 Å. Where a band edge is made of d levels whose shell isn't full, DD-RSH-CAM's gap can be far too wide: by 1 to 3 eV in the monoxides from MnO to NiO (Liu et al., 2020, J. Phys.: Condens. Matter 32, 015502). In our tests it is 0.7 eV too wide in TiO₂, whose shell is empty, and in LiCoO₂, whose cobalt has no moment, it is 6.5 eV where HSE06 gives 4.2.", "With r²SCAN, VASP also relaxed the states that are stable or nearly so in a larger supercell, of 192 atoms whose images lie 14.3 Å apart, and corrected them likewise. That changed their energies by +0.32 eV at +4, +0.07 eV at +3, +0.01 eV at +2, 0.00 eV at +1, −0.01 eV at 0, −0.01 eV at −1 and 0.00 eV at −2. DD-RSH-CAM wasn't run in that cell, and its energies at those charges are given the same changes. A still larger cell might move a level by up to as much again, either way.", "As the Fermi level rises through the gap, the defect's charge goes from +4 to +2, then 0, then −2. (+4/+2) lies 4.20 eV above the valence-band top and 2.98 eV below the conduction-band bottom. It takes more than one electron at once (negative U), and there the charge +3 lies 0.42 eV higher. (+2/0) lies 4.70 eV above the valence-band top and 2.49 eV below the conduction-band bottom. It takes more than one electron at once, but there the charge +1 lies 0.03 eV higher, so near that a negative U isn't shown. (0/−2) lies 5.35 eV above the valence-band top and 1.84 eV below the conduction-band bottom. It takes more than one electron at once (negative U), and there the charge −1 lies 0.10 eV higher.", "Counting from the valence-band top, the study from r²SCAN's energies, in HSE06's gap of 6.1 eV, has (+4/+2) at 3.34 eV; (+2/+1) at 3.89 eV; (+1/0) at 3.91 eV; (0/−2) at 4.58 eV. That puts (+4/+2) 2.74 eV, (+2/+1) 2.19 eV, (+1/0) 2.17 eV and (0/−2) 1.51 eV below HSE06's conduction-band bottom.", "At a charge of −2, it has 6 Hf at 2.41 to 2.94 Å and 5 O at 2.62 to 2.88 Å, where O had 3 Hf at 2.03 to 2.14 Å and 3 O at 2.52 to 2.98 Å, and lies 0.8 Å off the site. At a charge of 0, it has 1 O at 1.79 Å, where O had 3 Hf at 2.03 to 2.14 Å (of which 3 Hf are now 2.47 to 2.56 Å away), and lies 0.9 Å off the site. At a charge of +2, it has 2 O at 1.71 to 1.76 Å, where O had 3 Hf at 2.03 to 2.14 Å (of which 3 Hf are now 2.49 to 2.87 Å away), and lies 1.2 Å off the site. At a charge of +4, it has 4 O at 1.69 to 1.83 Å, where O had 3 Hf at 2.03 to 2.14 Å (of which 3 Hf are now 2.45 to 3.90 Å away), and lies 1.7 Å off the site.", "The defect's own relaxation in DD-RSH-CAM gained 0.12 eV at +4, 0.11 eV at +3, 0.11 eV at +2, 0.10 eV at +1, 0.11 eV at 0, 0.10 eV at −1 and 0.10 eV at −2.", "The following capture's numbers are only for information, and aren't settled, since one of its two states isn't counted as stable. At a charge of +2 the defect can capture a hole from the valence-band top, which frees 3.79 eV. The atoms then move, by 3.1 amu^½ Å in mass-weighted distance, and give 1.01 eV to phonons, so the emission peaks at 2.78 eV. Of that relaxation, 0.35 eV is the correction for the cell's size, mostly for the ions' polarisation beyond it. The motion and its forces are only those within the cell. By the forces that set off that motion, the phonons' mean energy is 64 meV, and so the Huang–Rhys factor is 16. That makes the band 0.60 eV wide at half its height in the cold, and 0.65 eV at 300 K. The two states' parabolas cross 1.9 eV up, which is the classical barrier to capture without light. Any error in DD-RSH-CAM's gap passes into these energies. This capture is at the level (+3/+2), 3.79 eV above the valence-band top and 3.40 eV below the conduction-band bottom. That isn't among the levels above, since the state at a charge of +3 misses being stable by 0.42 eV where it comes nearest. In that state, with one unpaired electron and 57% of the atoms' spin on one Si and one Hf, it has 2 O at 1.68 Å, where O had 3 Hf at 2.03 to 2.14 Å (of which 3 Hf are now 2.61 to 3.03 Å away), and lies 1.3 Å off the site.", "At a charge of +4 at least one starting structure didn't settle, or rearranged the whole cell, and is left out.", "The levels on the other site are only for information, and are from r²SCAN's energies in the first supercell, counted from HSE06's valence-band top. On O2 it costs 0.25 eV less in mid-gap, and has (+4/+2) at 3.77 eV; (+2/0) at 4.18 eV; (0/−2) at 4.68 eV.", "No charge more positive than +4 was calculated, though it may reach one, so a level may be missing. Only the nearest neighbours are listed, so longer bonds may be left out. An element's sites are numbered in the order in which the structure lists them.", "The functionals r²SCAN, HSE06 and DD-RSH-CAM agree that this defect can turn positive (a donor level) or negative (an acceptor level), but not on its charges: in r²SCAN it is stable at a charge of +4, +2, +1, 0 and −2; in HSE06 and DD-RSH-CAM at +4, +2, 0 and −2. A level counts here however deep it is, and needn't dope the crystal. Further charges may be stable in each. Of the levels that can be compared, (+4/+2) differs most: r²SCAN, HSE06 and DD-RSH-CAM put it 55%, 56% and 58% of the way up their gaps, and differ by 3% of the gap. These results aren't independent: each hybrid starts from r²SCAN's structures and spins and tries no other charge, and r²SCAN takes HSE06's band edges.", "The remaining notes are on the crystal's structure and ground state.", "The crystal lies 20 meV per atom above another structure of this formula, a measured one (COD 1528988) in space group P2_1/c."]}, "run_times": {"this_property": ["Our DFT code, r²SCAN DFPT permittivity and Born charges with their ground state (12 atoms, 96 k-points, further k-points of its own for the field's response): 10 s on 16 vCPUs (AMD EPYC).", "Our DFT code, RPA@r²SCAN dielectric matrix at one q-point with its ground state (12 atoms, 4 k-points, 1,199 empty bands, 150 eV screening cutoff): 20 s on 16 vCPUs (AMD EPYC).", "Our DFT code, DD-RSH-CAM single point (12 atoms, 36 k-points): 30 s on 16 vCPUs (AMD EPYC).", "Our DFT code, DD-RSH-CAM's screened stand-in single point with band energies (12 atoms, 36 k-points, bands at 10 k-points): 87 s on 16 vCPUs (AMD EPYC).", "Our DFT code, r²SCAN single point (12 atoms, 96 k-points): 13 s on 4 vCPUs (AMD EPYC).", "Our DFT code, HSE06 single point with band energies (12 atoms, 36 k-points, bands at 10 k-points): 60 s on 16 vCPUs (AMD EPYC).", "Our DFT code, r²SCAN single point with band energies (12 atoms, 128 k-points, bands at 4 k-points): 17 s on 4 vCPUs (AMD EPYC).", "Our DFT code, r²SCAN DFPT Γ-point phonons, permittivity and Born charges with their ground state (12 atoms, 96 k-points, further k-points of its own for the field's response): 32 s on 16 vCPUs (AMD EPYC).", "pydefect, finite-size charge corrections, 100 runs: 2 to 4 s each on 4 vCPUs, summing to 3.6 min.", "Its runs, timed or not, include those on the perfect crystal, and the semilocal search for the defect's structures."]}}